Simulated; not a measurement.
{"formula": "MnTa2Se5", "space_group": "Cmcm", "property": "magnetic ground state among collinear orders", "method": {"name": "r²SCAN+rVV10", "program": "dft", "known_error": "On metals of V to Ni other than oxides and halides in our tests, it told rightly whether a magnet has a net moment or is an antiferromagnet in 82 of 96, made strong magnets' net moments 14% too large on average, and gave moments to 13 of 22 that have no magnetic order. Its competing phases and elements may have used any of our builds. Put on one zero, their energies agreed within 0.13 meV per atom in nine of ten, but about one magnetic run in fifty ended in another state."}, "notes": ["The moments are spins alone, and a site's is that within a sphere whose radius is about 0.4 of its atom's shortest bond.", "The values with spin–orbit coupling rest on a further run, with no atom moved and the spins started along c. All the others leave it out.", "Moments that are too large can reverse the polarisation's sign, as they do in iron.", "In our tests, without rVV10, r²SCAN made most magnetic metals' net moments too large, a few by over half. A weak moment can be several times too large, and even a large one may not be real.", "Without a U, r²SCAN+rVV10 can turn an insulating sulfide or selenide with moments into a metal, as r²SCAN did GaV₄S₈ in our tests, though most such metals had no gap in HSE06 either."], "caution": "Some of these results are doubtful; see the notes after them.", "values": {"magnetic_order": "ferrimagnetic", "kind_of_order_is_decided_in_this_method": true, "net_moment_μB_per_formula_unit": 3.15, "magnetisation_T": 0.2, "site_moments_μB": {"Mn": 3.61, "Ta": -0.28}, "spin_polarisation_at_fermi_level_percent": -50, "with_spin_orbit": {"sizes_of_spin_moments_μB": {"Mn": 3.61, "Ta": 0.3}, "net_spin_moment_μB_per_formula_unit": 3.08}, "without_it_on_the_same_k_points": {"sizes_of_spin_moments_μB": {"Mn": 3.61, "Ta": 0.3}, "net_spin_moment_μB_per_formula_unit": 3.06}, "list_of_orders": [{"order": "parallel spins on Mn with Ta opposed", "energy_meV_per_magnetic_atom": 0}, {"order": "spins opposed in none of the Mn–Mn pairs at 3.57 Å, all at 6.92 Å and none at 8.22 Å", "energy_meV_per_magnetic_atom": 8.1}, {"order": "spins opposed in all of the Mn–Mn pairs at 3.57 Å, half at 6.92 Å and half at 8.22 Å", "energy_meV_per_magnetic_atom": 37}, {"order": "spins opposed in half of the Mn–Mn pairs at 3.57 Å, 1/4 at 6.92 Å and 1/4 at 8.22 Å", "energy_meV_per_magnetic_atom": 73}]}, "structure": {"cell": {"a": 3.566, "b": 13.36, "c": 15.554}, "sites": [["Mn", "4c", 0, 0.1763, 0.25], ["Ta", "8f", 0, 0.2835, 0.5894], ["Se", "4c", 0, 0.8015, 0.25], ["Se", "8f", 0, 0.0784, 0.1219], ["Se", "8f", 0, 0.3549, 0.0629]], "relaxed_in": "r²SCAN+rVV10", "starting_structure": "a calculated one from the Open Quantum Materials Database"}, "ground_state": {"method": "r²SCAN+rVV10", "program": "dft", "energy_above_hull_meV_per_atom": 117}, "notes_on_the_results": {"notes": ["By their coarse meshes of k-points, the list's energies can be several meV off.", "The polarisation is averaged over about 0.1 eV, and is negative since it favours the minority spin.", "The crystal's relaxation moved far from the starting structure.", "This is the lowest state found from nine collinear starts. The list's distances and energies, per Mn, are from rougher runs with fewer k-points, on the structure relaxed from parallel spins. With the two compared states relaxed and with the full k-points, the best other state whose large spins aren't parallel lies 7.1 meV per Mn higher. The list leaves out further states, from +76 up."]}}